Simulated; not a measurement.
{"formula": "K7O2Br3", "space_group": "I4/mmm", "property": "spin–orbit splittings at the band edges", "method": {"name": "r²SCAN with spin–orbit coupling", "program": "dft", "known_error": "In our tests on 11 semiconductors with no atom heavier than tellurium, r²SCAN's split-off energies were typically 5% under the measured ones (in Carrier and Wei, arXiv:cond-mat/0403409), while its gaps are usually too narrow, and its spin splittings have had only one test against measurement (Sakano et al., arXiv:1205.3005)."}, "notes": ["The bands, and so the gap, were made self-consistent with spin–orbit coupling, with no atom moved.", "The crystal has an inversion, which with time reversal keeps every level twofold, so no band's spins are split.", "The remaining notes are on the crystal's structure and ground state.", "The gap in r²SCAN+rVV10 is typically 20 to 30% too narrow, by our tests."], "values": {"r²SCAN_gap_without_the_coupling_eV": 1.4, "r²SCAN_gap_with_the_coupling_eV": 1.4, "valence_top_at": "Γ", "conduction_bottom_at": "Γ", "valence_spin_splitting_meV": 0, "valence_spin_splitting_coefficient_α_eV_Å": 0, "conduction_spin_splitting_meV": 0, "conduction_spin_splitting_coefficient_α_eV_Å": 0}, "structure": {"cell": {"a": 5.123, "c": 26.571}, "sites": [["K", "2a", 0, 0, 0], ["K", "4e", 0, 0, 0.1926], ["K", "8g", 0, 0.5, 0.0956], ["O", "4e", 0, 0, 0.0979], ["Br", "2b", 0, 0, 0.5], ["Br", "4e", 0, 0, 0.3166]], "relaxed_in": "r²SCAN+rVV10", "starting_structure": "a calculated one, made by putting other elements into a structure from the Materials Project or the Crystallography Open Database and relaxing it with the learned potential PET-OMat"}, "ground_state": {"method": "r²SCAN+rVV10", "program": "dft", "energy_above_hull_meV_per_atom": 1, "magnetic_order": "none"}, "notes_on_the_results": {"notes": ["Without the coupling, neither edge is a threefold level that lies clear of the other bands, so no split-off energy is given."]}, "run_times": {"this_property": ["r²SCAN single point, 2 runs (12 atoms): 5 s (25 k-points) and 10 s (100 k-points) on 4 vCPUs (Intel Xeon).", "r²SCAN single point with band energies, 2 runs (12 atoms, 25 k-points): 12 s (bands at 3 k-points) and 16 s (bands at 31 k-points) on 4 vCPUs (Intel Xeon).", "r²SCAN+SOC single point with band energies (12 atoms, 25 k-points, with a search for the band edges over many further k-points): 8 s on 16 vCPUs (AMD EPYC).", "Together these used 5.0 vCPU-minutes."]}}